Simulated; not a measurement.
{"formula": "Ti5AgAl4", "space_group": "P4/mmm", "property": "magnetic ground state among collinear orders", "method": {"name": "r²SCAN", "program": "dft", "known_error": "On metals with no moment on V to Ni or in an f shell in our tests, it told rightly whether a magnet has a net moment or is an antiferromagnet in 4 of 7, gave moments to 7 of 18 that have no magnetic order, and made weak magnets' moments several times too large. Its competing phases and elements may have used any of our builds. Put on one zero, their energies agreed within 0.13 meV per atom in nine of ten, but about one magnetic run in fifty ended in another state."}, "notes": ["The moments are spins alone, and a site's is that within a sphere whose radius is about 0.4 of its atom's shortest bond.", "A label such as Ti1 counts that element's sites, in the structure's order.", "r²SCAN can give a metal moments that are too large, or that the real one lacks, and can choose the wrong order."], "caution": "Some of these results are doubtful; see the notes after them.", "values": {"magnetic_order": "antiferromagnetic", "kind_of_order_is_decided_in_this_method": true, "net_moment_μB_per_formula_unit": 0.0, "site_moments_μB": {"Ti1": [0.29, -0.29], "Ti2": [0.11, -0.11], "Ti3": [0.68, -0.68]}, "list_of_orders": [{"order": "the ground state's order (spins opposed in 1/4 of the Ti1–Ti1 pairs at 2.82 Å, 1/4 of the Ti3–Ti3 pairs at 2.82 Å and none at 4.27 Å)", "energy_meV_per_magnetic_atom": -7.9}, {"order": "spins opposed in none of the Ti3–Ti3 pairs at 2.82 Å and all at 4.27 Å (0.8 μB on only 2/5 of the Ti)", "energy_meV_per_magnetic_atom": -5.8}, {"order": "another order (0.7 μB on only 2/5 of the Ti)", "energy_meV_per_magnetic_atom": -0.9}, {"order": "parallel spins (0.7 μB on only 2/5 of the Ti)", "energy_meV_per_magnetic_atom": 0}, {"order": "spins opposed in all of the Ti1–Ti1 pairs at 2.82 Å, all of the Ti3–Ti3 pairs at 2.82 Å and none at 4.27 Å", "energy_meV_per_magnetic_atom": 42}]}, "structure": {"cell": {"a": 2.819, "c": 20.457}, "sites": [["Ti", "1a", 0, 0, 0], ["Ti", "2g", 0, 0, 0.1989], ["Ti", "2g", 0, 0, 0.3957], ["Ag", "1d", 0.5, 0.5, 0.5], ["Al", "2h", 0.5, 0.5, 0.0997], ["Al", "2h", 0.5, 0.5, 0.2979]], "relaxed_in": "r²SCAN", "starting_structure": "a calculated one from the Alexandria database"}, "ground_state": {"method": "r²SCAN", "program": "dft", "energy_above_hull_meV_per_atom": 18}, "notes_on_the_results": {"notes": ["By their coarse meshes of k-points, the list's energies can be several meV off.", "Spins are opposed in 1/4 of the Ti3–Ti3 pairs at 2.82 Å and in half at 3.99 Å. The spins form (100) layers 2.8 Å apart, two up and two down.", "This is the lowest state found from 14 collinear starts. The list's distances and energies, per magnetic atom, are from rougher runs with fewer k-points, on the structure relaxed from parallel spins. With the two compared states relaxed and with the full k-points, this state lies 9.3 meV per magnetic atom below parallel spins. The list leaves out further states, from +2.4 up. The atoms that count as magnetic here are 2/5 of the Ti.", "In its magnetic order, a distortion shifts atoms by up to 0.02 Å, which is averaged out in the structure that is given."]}}